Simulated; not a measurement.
{"formula": "V3Pd", "space_group": "Pm-3n", "property": "phonon spectrum", "method": {"name": "harmonic phonons by finite displacements in r²SCAN", "program": "The DFT code for the forces and phonopy 4.13 for the interpolation, with our own scripts for the force constants and sums", "known_error": "Our tests against measurement had no spectrum whose electrons changed their state."}, "notes": ["The remaining notes are on the crystal's structure and ground state.", "r²SCAN can give a metal moments that are too large, or that the real one lacks, and can choose the wrong order."], "caution": "Some of these results are doubtful; see the notes after them.", "values": {"has_imaginary_modes": null, "highest_frequency_cm-1": null, "mean_frequency_cm-1": null, "zero_point_energy_meV_per_atom": null, "vibrational_entropy_J_per_K_mol_atoms": null, "isochoric_heat_capacity_J_per_K_mol_atoms": null}, "structure": {"cell": {"a": 4.799}, "sites": [["V", "6c", 0.25, 0, 0.5], ["Pd", "2a", 0, 0, 0]], "relaxed_in": "r²SCAN", "starting_structure": "a measured one from the Crystallography Open Database"}, "ground_state": {"method": "r²SCAN", "program": "dft", "energy_above_hull_meV_per_atom": 4, "magnetic_order": "antiferromagnetic"}, "notes_on_the_results": {"notes": ["The spectrum isn't settled, since shifts of the atoms by about 0.003 Å changed the energy or the moments by more than harmonic forces allow.", "So the following numbers, which the forces give all the same, don't count as values. They may be far off, and show neither that the crystal is stable nor that it would distort. They were found by frozen waves at 6 distinct wavevectors, interpolated by phonopy from a superlattice that is at least 9 Å across. Its magnetic state has less symmetry than its space group, as has any distortion that comes with it, which can split modes, and where it makes two kinds of one named point, the softer is listed. The lowest mode is 87 cm⁻¹ at M.", "At Γ the 21 optical modes run from 108 to 301 cm⁻¹. No mode elsewhere is higher.", "On the zone's boundary, where a wave doubles the cell, the lowest mode at each point is 87 cm⁻¹ at M, 87 cm⁻¹ at X and 134 cm⁻¹ at R. The softest has 58% of its kinetic energy on Pd and 42% on V, and moves the atoms mostly across the wavevector. Pd moves furthest.", "The sums over the zone give a mean frequency of 193 cm⁻¹, a zero-point energy of 35.9 meV per atom, and at 298 K an entropy of 29.0 and a heat capacity of 23.1 J/(K·mol of atoms).", "The remaining notes are on the crystal's structure and ground state.", "Learned potentials relaxed some other structures of this formula and put them higher, and DFT didn't calculate them, so one may still be lower."]}, "run_times": {"this_property": ["r²SCAN single point, 23 runs (spin-polarised): from 85 s (8 atoms, 864 k-points) to 11 min (16 atoms, 432 k-points) on 16 vCPUs, summing to 2.3 h.", "r²SCAN single point, 17 runs (spin-polarised): from 86 s (8 atoms, 864 k-points) to 53 min (16 atoms, 432 k-points) on 32 vCPUs, summing to 7.1 h.", "r²SCAN single point, with its SCF unconverged, 2 runs (16 atoms, 432 k-points, spin-polarised): 12 to 13 min each on 16 vCPUs (AMD EPYC).", "phonopy, phonon spectrum and thermal properties from given force constants (8 atoms): 3 s on 4 vCPUs (Intel Xeon).", "Together these used 271 vCPU-hours."]}}